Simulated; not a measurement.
{"formula": "Ca3InP3", "space_group": "Pnma", "property": "vacancy", "of": {"defect": "In vacancy", "charge": 0}, "method": {"name": "r²SCAN supercell, relaxed in a fixed cell", "program": "dft", "known_error": "In 25 pure metals the vacancy's energy was 0.3 eV from the measured one on average and up to 1.1 eV off, and five vacancies other than O's in compounds with a gap were 0.2 to 1.1 eV too low; no alloy or metallic compound was checked, and of magnetic compounds only two oxides, whose O vacancies were 0.3 and 0.9 eV too high."}, "notes": ["It is in a supercell of 84 atoms that repeats every 12.1 Å.", "In the compound the chemical potential of In is at most its element's, and wherever it is lower, the vacancy costs less by as much.", "This functional tends to spread holes that may really be localised, with a distortion and a deep level, and no starting structure was made to localise a single one.", "Only the neutral defect was calculated, though in a crystal with a gap a charged one may cost less.", "The remaining notes are on the crystal's structure and ground state.", "The gap in r²SCAN is typically 20 to 30% too narrow, by our tests."], "caution": "Some of these results are doubtful; see the notes after them.", "structure": {"cell": {"a": 12.064, "b": 4.145, "c": 13.512}, "sites": [["Ca", "4c", 0.0665, 0.25, 0.1016], ["Ca", "4c", 0.2698, 0.25, 0.2896], ["Ca", "4c", 0.3471, 0.25, 0.0053], ["In", "4c", 0.0508, 0.25, 0.7], ["P", "4c", 0.0511, 0.25, 0.367], ["P", "4c", 0.1028, 0.25, 0.8865], ["P", "4c", 0.2526, 0.25, 0.6287]], "relaxed_in": "r²SCAN", "starting_structure": "a calculated one from the Materials Project"}, "values": {"formation_energy_with_its_atom_put_in_its_element_eV": 3.26, "the_same_with_no_atom_moved_eV": 4.02, "element_as": "tetragonal In (space group I4/mmm)", "change_of_net_moment_muB": null}, "ground_state": {"method": "r²SCAN", "program": "dft", "energy_above_hull_meV_per_atom": 0, "magnetic_order": "none"}, "notes_on_the_results": {"notes": ["Relaxing moves the nearest atoms: 4 P by between 0.12 Å inwards and 0.26 Å outwards. The distances that shorten by 0.4 Å or more, to under 3.6 Å, are 2 Ca–P from 4.00 to 3.59 Å.", "It has no moment in this cell, where both spins share an odd number of electrons equally, though a lone vacancy would have at least one unpaired. A state with 1.1 μB lies 0.10 eV lower in this cell. It was set aside, since it lies higher once each has its estimated correction for band filling. That estimate is rough for such a vacancy, so its moment is unsure. The crystal's gap in r²SCAN is 1.31 eV, and the vacancy leaves 3.0 holes in the valence band or near it. Electrons or holes crowd the band of so small a cell, and an estimate of that, 0.51 eV, has been taken off the energy. Even so, the vacancy's energy can lie 0.5 eV from a lone one's.", "A learned potential (PET-OMat) gave DFT its first guess. It also pushed the atoms around this vacancy to look for other minima, and the lowest that it reached in that way led DFT to a higher form. From the undistorted crystal, DFT reached the same energy. Seven further starting structures for DFT had a new bond between two of the vacancy's anions, or one anion moved into the empty site. Those gave no clearly lower form. Also relaxed: the same site from a starting structure with an anion in the empty site, 0.11 eV higher, but 0.40 eV lower without our estimates for crowded bands (its largest move is P's 2.84 Å, its shortest new contact is P–P at 2.23 Å and its highest filled level lies about 0.5 eV above the valence band); the same site from a pushed guess, 0.22 eV higher, but 0.10 eV lower without our estimates for crowded bands (its largest move is P's 1.15 Å and its shortest new contact is P–P at 2.20 Å); the same site from a starting structure with bonded anions, 0.38 eV higher (its largest move is P's 1.35 Å and its shortest new contact is P–P at 2.24 Å); the same site from a starting structure with bonded anions, 0.48 eV higher."]}, "run_times": {"this_property": ["The learned potential PET-OMat, relaxations of a supercell with a vacancy (83 atoms, 1 defect position): 37 s on 16 vCPUs (AMD EPYC).", "r²SCAN relaxation in a fixed cell, 20 runs (4 k-points): from 30 s (84 atoms, 5 steps) to 2.1 min (83 atoms, spin-polarised, 9 steps) on 16 vCPUs, summing to 23 min.", "r²SCAN single point, 24 runs (83 atoms): from 24 s (4 k-points) to 81 s (8 k-points, spin-polarised) on 16 vCPUs (AMD EPYC), summing to 18 min.", "r²SCAN single point, 2 runs (28 atoms): 15 s (12 k-points) and 24 s (24 k-points) on 4 vCPUs (AMD EPYC).", "Together these used 11 vCPU-hours.", "Its runs, timed or not, include those on the perfect crystal, but not any shared ones behind its element's energy."]}}